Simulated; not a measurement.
{"formula": "HgIn4As4Se", "space_group": "R3m", "property": "point defect", "of": {"defect": "As vacancy", "site": ["As", "3a", 0, 0, 0.0483]}, "method": {"name": "HSE06 supercell at one k-point, with the atoms held where r²SCAN+rVV10 left them after a search in PBEsol, and corrected for its size", "program": "VASP 6.6.1, with our DFT code for the band gap and the permittivities, our DFT code for the step to the valence-band top, and pydefect 0.10.1 for the correction", "known_error": "Seven anion vacancies' levels were 0.5 eV from measured ones on average; those tests had no host whose gap r²SCAN closes. Any check of this hybrid's levels against measurement, here or in the notes, used r²SCAN's step from the supercell's highest filled level to the valence-band top. None was repeated with the hybrid's own step, which is used here. That step is calculated in our DFT code, and is taken to be the same in VASP."}, "notes": ["A shallow level's depth isn't the hybrid's own, since the model takes its mass and permittivity from the study in r²SCAN."], "caution": "Some of these results are doubtful; see the notes after them.", "values": {"host_band_gap_eV": 0.3, "stable_charges": [3, 1, 0], "further_charges_may_be_stable": true, "transition_levels": [{"charges": "+3/+1", "above_valence_band_eV": 0.14, "below_conduction_band_eV": 0.16}, {"charges": "+1/0", "above_valence_band_eV": 0.3, "below_conduction_band_eV": 0.0, "kind": "shallow donor"}]}, "structure": {"cell": {"a": 4.304, "c": 52.931}, "sites": [["Hg", "3a", 0, 0, 0], ["In", "3a", 0, 0, 0.1972], ["In", "3a", 0, 0, 0.3978], ["In", "3a", 0, 0, 0.5965], ["In", "3a", 0, 0, 0.7975], ["As", "3a", 0, 0, 0.0483], ["As", "3a", 0, 0, 0.2471], ["As", "3a", 0, 0, 0.4477], ["As", "3a", 0, 0, 0.8474], ["Se", "3a", 0, 0, 0.6458]], "relaxed_in": "r²SCAN+rVV10", "starting_structure": "a calculated one, made by putting other elements into a structure from the Materials Project or the Crystallography Open Database and relaxing it with the learned potential PET-OMat"}, "ground_state": {"method": "r²SCAN+rVV10", "program": "our DFT code", "energy_above_hull_meV_per_atom": 10, "magnetic_order": "none"}, "notes_on_the_results": {"notes": ["Charges from +3 to −3 were calculated, in a supercell of 70 atoms whose images lie 11.4 Å apart. There, at one mean-value k-point, away from Γ, VASP relaxed 24 defect structures with PBEsol, and then, with r²SCAN+rVV10, the best at each charge that the defect held. A relaxation stops, often at its first step in the second functional, once it is predicted to gain under 4 meV more in the first or 8 meV in the second, and that gain is counted. One that runs out of steps may have up to 50 meV left. The size correction (after Kumagai and Oba) uses a static permittivity of 14.5 to 15.3 by axis, from our DFT code's perturbation theory with r²SCAN. That functional gives this crystal next to no gap, so the permittivity is a rough one, from a coarse k-mesh that avoids the points of high symmetry. Of three sites it is on the one that is lowest at a charge of +3, by 0.42 and 0.51 eV in PBEsol. Its other charges were started only there, and on another site its levels may differ. Of the four sites that As has, only three were calculated.", "VASP then ran HSE06 on four of the defect's structures and on the perfect cell, with the atoms held. Those are the states that were stable in r²SCAN or might become so, and the hybrid hasn't tested any other charge. The valence-band top is the perfect cell's highest level, moved by HSE06's own step from its k-point to the true top, and the gap of 0.3 eV is HSE06's by our DFT code. Spin–orbit coupling is left out, and may narrow that gap by up to a few tenths of an eV. The step from the perfect cell's highest filled level to the valence-band top is 0.23 eV, by two HSE06 runs in our DFT code on r²SCAN+rVV10's structures: the perfect supercell at its one k-point, and the crystal's own cell on a k-mesh. Having only one k-point shifts that level, usually downwards through the exact exchange, and counting the step from it cancels that error.", "As the Fermi level rises through the gap, the defect's charge goes from +3 to +1, then 0. (+3/+1) lies 0.14 eV above the valence-band top and 0.16 eV below the conduction-band bottom. (+1/0) is shallow: no deeper state of its electron was found, and a hydrogen-like model with a calculated band mass of 0.049 free-electron masses binds it by under 0.01 eV.", "Counting from the valence-band top, the study from r²SCAN+rVV10's energies, in the same gap, has (+1/0) shallow, under 0.01 eV from the conduction-band bottom by a hydrogen-like model.", "At a charge of +3, its nearest Hg (at first 2.56 Å away) moves about 0.9 Å outwards, and its 3 nearest In (at first 2.63 Å away) move about 0.55 Å outwards. At a charge of +1, one Hg atom nearby moves 1.6 Å towards the site, and then has 3 In at 3.13 to 3.61 Å and 3 Se at 3.26 to 3.41 Å.", "That near the valence-band top, and at so high a charge, (+3/+1) may not lie in the gap at all, given the error of the correction for the cell's size.", "With so narrow a gap in r²SCAN the bands are far from parabolic, so the band mass is rough, and so is a shallow level's depth. Only the nearest neighbours are listed, so longer bonds may be left out.", "The study in r²SCAN has these doubts, which the hybrid hasn't tested. With the Fermi level at the valence-band top, Se on As's site and a distant vacancy of Se together cost 1.1 eV less, so there this vacancy may turn into such a pair.", "Separate calculations, on this crystal or similar ones, suggest that, at a charge of +3, +1 or 0, the vacancy may have a lower structure than this search found, in which an atom of another element has left its own site for the empty one. So the values that this is estimated to change most aren't given, and others may be off by some tenths of an eV. The other values and notes are for the structures that were found, which may persist behind a barrier that wasn't calculated.", "The remaining notes are on the crystal's structure and ground state.", "The ground state's bands, in r²SCAN+rVV10, touch or overlap only slightly, and that functional can close a real gap."]}, "run_times": {"this_property": ["Our DFT code, r²SCAN single point, 2 runs (10 atoms): 14 s (49 k-points) and 35 s (361 k-points) on 4 vCPUs (AMD EPYC).", "Our DFT code, r²SCAN single point with band energies, 2 runs (10 atoms, 196 k-points): 16 s (bands at 88 k-points) and 42 s (bands at 280 k-points) on 16 vCPUs (AMD EPYC).", "Our DFT code, r²SCAN single point with band energies (10 atoms, 196 k-points, bands at 3 k-points): 23 s on 4 vCPUs (AMD EPYC).", "Our DFT code, HSE06 single point (10 atoms, 64 k-points): 71 s on 16 vCPUs (AMD EPYC).", "Our DFT code, HSE06 single point with band energies, 2 runs (10 atoms, 64 k-points, bands at 3 k-points): 86 s to 1.9 min each on 16 vCPUs (AMD EPYC).", "Our DFT code, r²SCAN single point with band energies (10 atoms, 100 k-points, bands at 4 k-points): 10 s on 4 vCPUs (AMD EPYC).", "Our DFT code, r²SCAN DFPT permittivity and Born charges with their ground state (10 atoms, 25 k-points): 10 min on 4 vCPUs (Intel Xeon Platinum 8488C).", "Our DFT code, r²SCAN DFPT Γ-point phonons with their ground state (10 atoms, 25 k-points): 34 min on 4 vCPUs (AMD EPYC).", "pydefect, finite-size charge corrections, 37 runs: 2 to 6 s each on 4 vCPUs, summing to 1.8 min.", "Our DFT code, HSE06 single point of the perfect supercell for the step to the valence-band top (70 atoms, 1 k-point): 47 s on 16 vCPUs (Intel Xeon).", "Our DFT code, HSE06 single point with band edges for the step to the valence-band top (10 atoms, 98 k-points): 43 s on 16 vCPUs (Intel Xeon).", "Its runs, timed or not, include those on the perfect crystal, and the semilocal search for the defect's structures."]}}